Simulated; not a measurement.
{"formula": "Nb3CS3", "space_group": "P2_1/m", "property": "plasma frequency and Fermi velocity", "method": {"name": "r²SCAN", "program": "The DFT code and BoltzTraP2 26.3.1", "known_error": "In our tests on 28 metals, its plasma frequencies missed the measured ones by 13% in the median and were mostly too high, most of all in the magnets Fe and FeSn, at 1.7 and 2.6 times the measured."}, "notes": ["BoltzTraP2 interpolated the bands from 668 irreducible k-points. The sums over the Fermi surface are at 300 K, without spin–orbit coupling. The plasma frequency is Drude's, unscreened. All electrons are taken to have one mean free path λ, which isn't calculated. Correlations that make electrons heavier are left out."], "caution": "Some of these results are doubtful; see the notes after them.", "values": {"plasma_frequency_eV": 2.72, "rms_fermi_velocity_1e5_m_per_s": 3.9, "resistivity_times_mean_free_path_1e-16_ohm_m2": 29.6, "lowest_plasma_frequency_eV": 1.05, "highest_plasma_frequency_eV": 4.44, "resistivity_times_mean_free_path_along_best_axis_1e-16_ohm_m2": 12.2, "resistivity_times_mean_free_path_along_worst_axis_1e-16_ohm_m2": 111}, "structure": {"cell": {"a": 7.027, "b": 3.348, "c": 9.741, "beta": 90.43}, "sites": [["Nb", "2e", 0.0882, 0.25, 0.3863], ["Nb", "2e", 0.1338, 0.25, 0.8392], ["Nb", "2e", 0.6807, 0.25, 0.3674], ["C", "2e", 0.1161, 0.25, 0.6114], ["S", "2e", 0.1237, 0.25, 0.1242], ["S", "2e", 0.6177, 0.25, 0.1216], ["S", "2e", 0.6187, 0.25, 0.6238]], "relaxed_in": "r²SCAN", "starting_structure": "a calculated one from the Alexandria database"}, "ground_state": {"method": "r²SCAN", "program": "dft", "energy_above_hull_meV_per_atom": 49, "magnetic_order": "none"}, "notes_on_the_results": {"notes": ["The plasma frequency is 4.44 eV along b, 1.20 at 15° from the normal to the bc plane and 1.05 at 15° from c, with a root mean square of 2.72. On their own k-mesh, these sums have 0.31 states per eV and atom at the Fermi level.", "The resistivity times λ is 12.2 × 10⁻¹⁶ Ω m² along b, 93.7 at 11° from the normal to the bc plane and 111 at 11° from c, with a harmonic mean of 29.6.", "Its free electrons move almost only along one direction. Such a metal often opens a gap by a Peierls distortion, which needs a larger cell or less symmetry than the relaxation allows."]}, "run_times": {"this_property": ["r²SCAN single point with band energies, 5 runs (14 atoms, 192 k-points): from 11 s (bands at 96 k-points) to 24 s (bands at 668 k-points) on 16 vCPUs (AMD EPYC), summing to 86 s.", "BoltzTraP2, band interpolation and Boltzmann transport, 3 runs (14 atoms, 6 bands): from 2 s (96 irreducible k-points) to 3 s (668 irreducible k-points) on 4 vCPUs (Intel Xeon), summing to 7 s.", "Together these used 23 vCPU-minutes."]}}